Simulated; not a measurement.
{"formula": "Hf2RuZn", "space_group": "P4/mmm", "property": "electric field gradients and quadrupole couplings", "method": {"name": "r²SCAN", "program": "dft", "known_error": "In our tests on 74 crystals, 83 quadrupole couplings of various elements lay typically 10% from the measured ones, and within 25% four times in five, though small ones can be far off."}, "notes": ["The gradients are for atoms at rest. Vzz is the tensor's principal value of largest size. A coupling is the size of eQVzz/h, for the isotope's tabulated quadrupole moment Q (Stone, IAEA, INDC(NDS)-0833, 2021).", "Spin–orbit coupling is left out, which can move the gradients at and beside Hf. In our tests it moved some heavy elements' by next to nothing, and Bi's in Bi₂Se₃ by over half."], "caution": "Some of these results are doubtful; see the notes after them.", "values": {"sites": {"Hf": {"Vzz_1e21_V_per_m2": -20.0, "asymmetry": 0.79, "isotope": "177Hf", "quadrupole_coupling_size_MHz": 1626, "highest_NQR_line_MHz": 325}, "Ru": {"Vzz_1e21_V_per_m2": 1.7, "asymmetry": 0.0, "isotope": "101Ru", "quadrupole_coupling_size_MHz": 18.9, "highest_NQR_line_MHz": 5.66}, "Zn": {"Vzz_1e21_V_per_m2": -0.82, "asymmetry": 0.0, "Vzz_axis": "along c", "isotope": "67Zn", "quadrupole_coupling_size_MHz": 2.43, "highest_NQR_line_MHz": 0.73}}}, "structure": {"cell": {"a": 4.642, "c": 3.22}, "sites": [["Hf", "2e", 0, 0.5, 0.5], ["Ru", "1a", 0, 0, 0], ["Zn", "1c", 0.5, 0.5, 0]], "relaxed_in": "r²SCAN", "starting_structure": "a calculated one from the Alexandria database"}, "ground_state": {"method": "r²SCAN", "program": "dft", "energy_above_hull_meV_per_atom": 64, "magnetic_order": "none"}, "notes_on_the_results": {"notes": ["At Hf and Ru, a coarser mesh of k-points may change the gradient by up to a quarter, or by 0.04 × 10²¹ V/m² where it is small."]}, "run_times": {"this_property": ["r²SCAN single point with electric field gradients (4 atoms, 13,872 k-points): 27 s on 16 vCPUs (Intel Xeon).", "r²SCAN single point with electric field gradients (4 atoms, 5,508 k-points): 57 s on 4 vCPUs (Intel Xeon).", "Together these used 11 vCPU-minutes."]}}